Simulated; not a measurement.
{"formula": "Ag2Mo2O7", "space_group": "P-1", "property": "point defect", "of": {"defect": "interstitial Ag"}, "method": {"name": "HSE06 supercell at one k-point, with the atoms held where r²SCAN left them after a search in PBEsol, and corrected for its size", "program": "VASP 6.6.1, with our DFT code for the band gap and the permittivities, and pydefect 0.10.1 for the correction"}, "notes": ["Charges from +3 to −1 were calculated, in a supercell of 88 atoms whose images lie 10.0 Å apart. There, at one mean-value k-point, away from Γ, VASP relaxed nine defect structures with PBEsol, and then, with r²SCAN, the best at each charge that the defect held. A relaxation stops, often at its first step in the second functional, once it is predicted to gain under 4 meV more in the first or 8 meV in the second, and that gain is counted. One that runs out of steps may have up to 50 meV left. The size correction (after Kumagai and Oba) uses a static permittivity of 10 to 24 by axis.", "Where Ag has a partly filled d or f shell, its levels are less sure, since its structures and spins come from semilocal functionals, and a hybrid too can misplace such a shell.", "Each charge's spin was chosen at a k-point that splits degenerate levels, and in PBEsol unless another came close there, so a higher one may be the true one. Only its likeliest places were calculated, so a lower one may have been missed. Only the nearest neighbours are listed, so longer bonds may be left out.", "In such a compound of Mo, HSE06's gap may be too wide as well as too narrow, and the levels' depths err with it.", "The remaining notes are on the crystal's structure and ground state.", "r²SCAN puts Cu's and Ag's filled d levels too high, so such a compound's gap is typically 0.8 to 1.5 eV too narrow, and can close."], "caution": "Some of these results are doubtful; see the notes after them.", "structure": {"cell": {"a": 6.07, "b": 7.523, "c": 7.672, "alpha": 111.51, "beta": 92.5, "gamma": 113.14}, "sites": [["Ag", "2i", 0.2061, 0.2135, 0.2255], ["Ag", "2i", 0.2266, 0.7286, 0.5428], ["Mo", "2i", 0.2408, 0.7295, 0.0433], ["Mo", "2i", 0.3293, 0.3247, 0.7472], ["O", "2i", 0.075, 0.3789, 0.8928], ["O", "2i", 0.1388, 0.7502, 0.8383], ["O", "2i", 0.1669, 0.0537, 0.6667], ["O", "2i", 0.2501, 0.3902, 0.5647], ["O", "2i", 0.3571, 0.6409, 0.2682], ["O", "2i", 0.374, 0.9904, 0.2174], ["O", "2i", 0.4955, 0.3347, 0.0329]], "relaxed_in": "r²SCAN", "starting_structure": "a measured one from the Crystallography Open Database"}, "values": {"host_band_gap_eV": 3.08, "stable_charges": [1, 0], "further_charges_may_be_stable": true, "transition_levels": [{"charges": "+1/0", "above_valence_band_eV": 2.67, "below_conduction_band_eV": 0.42}]}, "ground_state": {"method": "r²SCAN", "program": "our DFT code", "energy_above_hull_meV_per_atom": 0, "magnetic_order": "none"}, "notes_on_the_results": {"notes": ["VASP then ran HSE06 on two of the defect's structures and on the perfect cell, with the atoms held. Those are the states that were stable in r²SCAN or might become so, with any other spin that lay lowest in PBEsol but that neither of the two could hold, and the hybrid hasn't tested any other charge. The valence-band top is the perfect cell's highest level, moved by r²SCAN's step from its k-point to the true top, and the gap of 3.1 eV is HSE06's by our DFT code.", "As the Fermi level rises through the gap, the defect's charge goes from +1 to 0. (+1/0) lies 2.67 eV above the valence-band top and 0.42 eV below the conduction-band bottom. No negative state was found to be stable in the gap (but no starting structure put a second electron into the first one's distortion).", "Counting from the valence-band top, the study from r²SCAN's energies, in the same gap, has (+1/0) at 2.60 eV. That study's energy at a charge of 0 isn't plain r²SCAN's, whose self-interaction tends to spread a carrier. The trapped electron's energy is taken from its orbital, as calculated in the same structure without that carrier.", "At a charge of +1, it has 4 O at 2.18 to 2.48 Å, and 2 Ag atoms have moved 1.1 to 1.3 Å away from it. At a charge of 0, with one unpaired electron and 66% of the atoms' spin on one Mo, it has 4 O at 2.20 to 2.52 Å, and 2 Ag atoms have moved 1.2 to 1.3 Å away from it.", "At a charge of 0, HSE06 leaves a force of 0.9 eV/Å, net of any in the perfect cell, on an atom, so that state might gain up to some tenths of an eV by relaxing. With self-interaction taken out, the study in r²SCAN traps an electron 0.48 eV from the conduction-band bottom, at a charge of 0. Methods can differ by half an eV or more on such a carrier, even on one structure.", "Another form of this crystal is 2 meV per atom lower, so this one may be unstable to a distortion that this supercell can't hold."], "on_the_method": {"known_error": "This sort of defect wasn't checked systematically, but donors' levels deeper than 0.1 eV were 0.3 eV from measured ones on average, and anion vacancies' 0.5 eV."}}, "run_times": {"this_property": ["Our DFT code, r²SCAN single point (22 atoms, 36 k-points): 15 s on 4 vCPUs (AMD EPYC).", "Our DFT code, HSE06 single point with band energies (22 atoms, 36 k-points, bands at 2 k-points): 2.8 min on 16 vCPUs (AMD EPYC).", "Our DFT code, r²SCAN single point with band energies (22 atoms, 64 k-points, bands at 4 k-points): 10 s on 16 vCPUs (AMD EPYC).", "Our DFT code, r²SCAN DFPT Γ-point phonons, permittivity and Born charges with their ground state (22 atoms, 64 k-points, further k-points of its own for the field's response): 92 s on 16 vCPUs (AMD EPYC).", "pydefect, finite-size charge corrections, 17 runs: 2 to 6 s each on 4 vCPUs (AMD EPYC), summing to 58 s.", "Its runs, timed or not, include those on the perfect crystal, and the semilocal search for the defect's structures."]}}